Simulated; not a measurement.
{"formula": "SrAg4Bi2", "space_group": "R-3m", "property": "optical response and colour of a metal", "method": {"name": "r²SCAN", "program": "dft", "known_error": "In our tests on 21 metals, its reflectance near 633 nm missed the measured one by 4 percentage points in the median, but by 19 to 28 in copper, TiN and AuAl₂, and in an earlier test by 38 in VN."}, "notes": ["The spectrum is that of independent particles, without local fields or spin–orbit coupling. The free electrons' damping isn't calculated, but taken as 0.1 eV. The transitions between bands are smeared by 0.1 eV, and their lifetimes, which would smooth peaks and dips, are left out.", "A reflectance is a flat surface's at normal incidence, and the colour is that of its mirror reflection in daylight. They and ε are means over polarisations. The film is free-standing and has that mean ε, and the sunlight is AM1.5G. The sphere is far smaller than the wavelength, and a value for a range is a mean over photon energy. The dip is the lowest clear local minimum from 390 to 750 nm, and its place is only rough.", "r²SCAN puts the filled d bands of Ag too high, so any transitions from them begin too low, in a true metal by some tenths of an eV.", "The lowest plasmon is taken as the first energy at which ε₁ rises through zero with an ε₂ under 2, or under 5 if that zero is sharp. The strongest peak of energy loss can lie far higher. Over 8 eV ε₁ often grazes zero, so the plasmon can be many eV wide, and another zero could have counted. Its energy hasn't been tested against measurement."], "structure": {"cell": {"a": 4.836, "c": 25.594}, "sites": [["Sr", "3a", 0, 0, 0], ["Ag", "6c", 0, 0, 0.1425], ["Ag", "6c", 0, 0, 0.4417], ["Bi", "6c", 0, 0, 0.2568]], "relaxed_in": "r²SCAN", "starting_structure": "a guess, made by putting other elements into another crystal's structure, and relaxing or resizing it with learned potentials"}, "values": {"unscreened_plasma_energy_of_free_electrons_eV": 2.27, "least_unscreened_plasma_energy_over_polarisations_eV": 2.21, "polarisation_of_plasmon_and_onset": "none, as they are those of the mean ε", "lowest_plasmon_eV": 10.66, "interband_onset_eV": null, "reflectance_percent": {"450 nm": 46, "550 nm": 52, "633 nm": 54, "650 nm": 54}, "permittivity_at_633_nm": {"ε1": 6.7, "ε2": 26}, "dip_in_reflectance": {"wavelength_nm": 440, "reflectance_percent": 46}, "interband_ε2": {"0.5 eV": 8.8, "0.75 eV": 11, "1 eV": 14, "1.25 eV": 13, "1.5 eV": 16, "2 eV": 24, "3 eV": 15, "5 eV": 5.6}, "colour_CIELAB": {"L*": 77, "a*": -1, "b*": 6, "C*": 6}, "sunlight_absorbed_by_an_opaque_piece_percent": 52, "daylight_through_a_10_nm_film_percent": 22, "width_of_hyperbolic_range_eV": 0.0, "absorption_of_a_small_sphere_in_water_um2_per_um3": {"400 to 700 nm": 13, "700 to 1350 nm": 3.0}, "mean_interband_ε2_from_800_to_2500_nm": 13}, "ground_state": {"method": "r²SCAN", "program": "dft", "energy_above_hull_meV_per_atom": 61, "magnetic_order": "none"}, "notes_on_the_results": {"notes": ["The free electrons' plasma energy is 2.27 eV (2.2 across c and 2.4 along c). The mean ε₁ first rises through zero at 0.40 eV, but with an ε₂ of 13 that is too damped to count as a plasmon. The lowest zero that is sharp, or has little loss, is the plasmon at 10.66 eV.", "Up to 8 eV, the mean ε₂ of the transitions between bands has a local peak of 28 at 1.8 eV. It is already over 1 at 0.3 eV, the lowest energy that is looked at, so no onset is given. A clear window, in which it stays under 1 just above the plasmon, is looked for only where the plasmon lies under 5 eV.", "At 633 nm, depending on the polarisation, it reflects 56% across c and 50% along c, a contrast of 6 points.", "The absorption of a small sphere of it in water has no strong, clear peak between 0.5 and 5 eV, but rises to 94 μm² per μm³ by 5 eV. The sphere's plasmon needs ε₁ near −3.5 and a small ε₂.", "From 2.34 eV to 2.65 eV, ε₁ is negative for one polarisation and positive for another, and that is the widest of several such stretches. But to count as hyperbolic it has to be larger in size than ε₂ in both, and no such range is 0.05 eV wide. Within that stretch it comes nearest at 2.48 eV, where ε is −1.2 + 18i across c and 4.4 + 14i along c."]}, "run_times": {"this_property": ["r²SCAN single point with independent-particle optics (7 atoms, 392 k-points, 113 bands, k·p interpolation between the k-points): 72 s on 4 vCPUs (AMD EPYC)."]}}